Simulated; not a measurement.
{"formula": "Na3In3RhO8", "space_group": "R-3m", "property": "band gap", "method": {"name": "HSE06, without phonons or spin–orbit coupling", "program": "dft", "known_error": "In our one test on a magnet of a 4d or 5d metal HSE06's gap was about 2 eV wider than the measured one, and in 44 magnetic insulators of 3d metals it missed by 0.7 eV on average."}, "notes": ["HSE06 with spin–orbit coupling isn't set up here for magnets.", "Spin–orbit coupling, which is left out, may change this gap.", "An atomic sphere holds only a third to three quarters of a 4d or 5d ion's spin.", "The remaining notes are on the crystal's structure and ground state.", "r²SCAN can choose the wrong magnetic order, or give one to a crystal that really has none."], "caution": "Some of these results are doubtful; see the notes after them.", "structure": {"cell": {"a": 6.409, "c": 16.249}, "sites": [["Na", "9d", 0.5, 0, 0.5], ["In", "9e", 0.5, 0, 0], ["Rh", "3a", 0, 0, 0], ["O", "6c", 0, 0, 0.2624], ["O", "18h", 0.1543, 0.8457, 0.0663]], "relaxed_in": "r²SCAN", "starting_structure": "a calculated one from the Alexandria database"}, "values": {"band_gap_eV": 1.68, "gap_type": "direct", "valence_top_at": "Γ", "conduction_bottom_at": "Γ", "least_direct_gap_eV": 1.68, "band_gap_with_spin_orbit_eV": null, "sizes_of_the_largest_moments_within_atomic_spheres_μB": {"Rh": 0.65}}, "ground_state": {"method": "r²SCAN", "program": "dft", "energy_above_hull_meV_per_atom": 29, "band_gap_eV": 0.32, "magnetic_order": "ferromagnetic", "kind_of_order_is_decided_in_this_method": false}, "notes_on_the_results": {"notes": ["Both edges belong to the minority spin.", "HSE06 can hold up moments and open a false gap in a compound of a 4d or 5d metal that is really a metal, as many ruthenates and molybdates are.", "The remaining notes are on the crystal's structure and ground state.", "The magnetic order is undecided, since the lowest states are too close to rank with confidence.", "The ground state leaves out spin–orbit coupling, which is strong on Rh, and can change or remove the moments, and with them the order and any gap."]}, "run_times": {"this_property": ["HSE06 single point with band energies (15 atoms, 50 k-points, bands at 2 k-points, spin-polarised): 44 s on 16 vCPUs (Intel Xeon)."]}}